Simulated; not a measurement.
{"formula": "Ca5Ga3", "space_group": "I4/mcm", "property": "surface energy and work function", "of": {"face": "(0 0 1)", "terminations": ["Ga, with 2 Ca at 1.58 Å beneath it as cut", "2 Ca, with CaGa2 at 2.14 Å beneath it as cut"]}, "method": {"name": "r²SCAN on a slab", "program": "dft", "known_error": "In our r²SCAN tests on four faces of Fe and Ni, work functions were 0.25 to 1.0 eV too low, and Fe's mean surface energy matched measurement; other magnets' are untested."}, "notes": ["The slab was started in the crystal's magnetic order, and no other was tried at the face.", "The surface stress is rough: in our test on one face of a metal, it went from 0.8 to 1.9 N/m with the mesh and the thickness.", "The cut breaks 16.0 Ca–Ga (3.31 to 3.72 Å) and 6.4 Ca–Ca (3.55 Å) bonds per nm², for the two new faces together.", "The slab's two sides differ, so its energy and stress are their means, and any pair of numbers is in the order of the terminations.", "The slab is bare and stoichiometric. A learned potential (PET-OMat) chose its cut and starting positions, from which r²SCAN relaxed it, with its middle held. A reconstruction may have been missed, and no other thickness was tried."], "caution": "The crystal's structure or ground state is in some doubt; see the notes after the results.", "values": {"mean_surface_energy_J_per_m2": 0.69, "work_function_eV": [3.75, 2.76], "mean_tensile_surface_stress_averaged_over_directions_N_per_m": -0.8, "outer_atoms_move_out_from_slab_middle_A": [{"Ga": -0.71}, {"Ca": -0.14}]}, "structure": {"cell": {"a": 7.914, "c": 14.886}, "sites": [["Ca", "4c", 0, 0, 0], ["Ca", "16l", 0.1789, 0.6789, 0.1436], ["Ga", "4a", 0, 0, 0.25], ["Ga", "8h", 0.391, 0.891, 0]], "relaxed_in": "r²SCAN", "starting_structure": "a calculated one from the Materials Project", "slab": {"atoms": 32, "thickness_A": 14.9, "surface_cell": {"a": 7.91, "b": 7.91, "gamma": 90.0}}}, "ground_state": {"method": "r²SCAN", "program": "dft", "energy_above_hull_meV_per_atom": 6, "magnetic_order": "ferromagnetic", "kind_of_order_is_decided_in_this_method": false}, "notes_on_the_results": {"notes": ["Another cut of this face gives 0.65 J/m².", "The remaining notes are on the crystal's structure and ground state.", "The magnetic order is undecided, since the lowest states are too close to rank with confidence. DFT often gives a metal weak moments that the real one lacks, so this one's may not be real."]}, "run_times": {"this_property": ["The learned potential PET-OMat, first guess at the structure, which DFT may not use (16 atoms): 9 s on 4 vCPUs (Intel Xeon).", "The learned potential PET-OMat, screening and relaxations of candidate slabs, 3 runs (at most 96 atoms): from 58 s (1 face) to 4.8 min (14 faces) on 16 vCPUs, summing to 7.1 min.", "r²SCAN relaxation in a fixed cell, 8 runs (spin-polarised, cell with vacuum): from 76 s (32 atoms, 25 k-points, 5 steps) to 12 min (64 atoms, 12 k-points, 5 steps) on 16 vCPUs (AMD EPYC), summing to 50 min.", "r²SCAN single point, 13 runs (spin-polarised): from 73 s (16 atoms, 432 k-points) to 15 min (64 atoms, 24 k-points, cell with vacuum) on 16 vCPUs (AMD EPYC), summing to 75 min.", "Together these used 35 vCPU-hours.", "These runs were for 8 cuts of its faces together."]}}